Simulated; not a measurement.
{"formula": "TlMnCl3", "space_group": "Pnma", "property": "magnetic ground state among collinear orders", "method": {"name": "r²SCAN+U (U = 1.7 eV on Mn)", "program": "dft", "known_error": "On oxides and halides with a U in our tests, it told rightly whether a magnet has a net moment or is an antiferromagnet in 158 of 184, missed measured ordered moments by 0.3 μB on average, and gave an order to 10 of 11 that really have none. Its competing phases and elements may have used any of our builds. Put on one zero, their energies agreed within 0.13 meV per atom in nine of ten, but about one magnetic run in fifty ended in another state."}, "notes": ["The moments are spins alone, and a site's is that within a sphere whose radius is about 0.4 of its atom's shortest bond.", "The values with spin–orbit coupling rest on a further run, with no atom moved and the spins started along c. All the others leave it out.", "In our tests on five chlorides and bromides, the gap in r²SCAN with a U was up to 1.5 eV too narrow.", "With spin–orbit coupling a gap in r²SCAN+U is usually too narrow, so it needn't be nearer the real one than the gap without."], "caution": "Some of these results are doubtful; see the notes after them.", "values": {"magnetic_order": "antiferromagnetic", "kind_of_order_is_decided_in_this_method": true, "net_moment_μB_per_formula_unit": 0.0, "site_moments_μB": {"Mn": [4.47, -4.47]}, "with_spin_orbit": {"sizes_of_spin_moments_μB": {"Mn": 4.47}}, "without_it_on_the_same_k_points": {"sizes_of_spin_moments_μB": {"Mn": 4.47}}, "list_of_orders": [{"order": "the ground state's order (spins opposed in all of the Mn–Mn pairs at 5.02 Å, all at 5.05 Å and none at 7.08 Å)", "energy_meV_per_magnetic_atom": -34}, {"order": "spins opposed in all of the Mn–Mn pairs at 5.02 Å, half at 5.05 Å and none at 7.08 Å", "energy_meV_per_magnetic_atom": -29}, {"order": "spins opposed in half of the Mn–Mn pairs at 5.02 Å, all at 5.05 Å and all at 7.08 Å", "energy_meV_per_magnetic_atom": -25}, {"order": "spins opposed in all of the Mn–Mn pairs at 5.02 Å, none at 5.05 Å and none at 7.08 Å", "energy_meV_per_magnetic_atom": -25}, {"order": "parallel spins", "energy_meV_per_magnetic_atom": 0}]}, "structure": {"cell": {"a": 7.092, "b": 10.077, "c": 7.074}, "sites": [["Tl", "4c", 0.0303, 0.25, 0.5052], ["Mn", "4a", 0, 0, 0], ["Cl", "4c", 0.4976, 0.25, 0.4552], ["Cl", "8d", 0.2189, 0.5226, 0.2812]], "relaxed_in": "r²SCAN+U (U = 1.7 eV on Mn)", "starting_structure": "a calculated one from the Materials Project"}, "ground_state": {"method": "r²SCAN+U", "program": "dft", "energy_above_hull_meV_per_atom": 9}, "notes_on_the_results": {"notes": ["By their coarse meshes of k-points, the list's energies can be several meV off.", "The crystal lies 9 meV per atom above another structure of this formula, one from the Materials Project in space group Pnma too but with its atoms arranged differently.", "Spins are opposed in all of the Mn–Mn pairs at 5.01 Å and in all at 5.04 Å. The spins form alternating (110) layers, 2.9 Å apart. The pairs that Cl bridges at over 140° are Mn–Cl–Mn at 5.01 Å (162°) and 5.04 Å (166°), all opposed.", "This is the lowest state found from 17 collinear starts. The list's distances and energies, per Mn, are from rougher runs with fewer k-points, on the structure relaxed from parallel spins. With the two compared states relaxed and with the full k-points, this state lies 35 meV per Mn below parallel spins. The list leaves out further states, from −24 up."]}}